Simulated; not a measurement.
{"formula": "Na2NpMoO6", "space_group": "P2_1/c", "property": "effective masses", "method": {"name": "r²SCAN without spin–orbit coupling or phonons, as the bare bands' conductivity masses, averaged over each edge's carriers at 300 K", "program": "The DFT code and BoltzTraP2 26.3.1"}, "notes": ["A carrier's mass is the harmonic mean over directions.", "The distance to the next band is the least at one k-point, among the states within 0.1 eV of the edge.", "The moments are held in their order, which a real crystal may have lost at 300 K. Another order, even of nearly the same energy, can halve or double a heavy mass.", "Values are capped at 50 mₑ. A heavier mass is only rough, and the interpolation's noise can make it far too light.", "In reality an actinide's 5f bands are much changed by spin–orbit coupling and by correlation, which are left out, so the figures for any edge that is made of them are only a rough guide.", "The remaining notes are on the crystal's structure and ground state.", "A partly filled 5f shell has several states in r²SCAN, and a calculation can end in one that is up to 0.1 eV per atom above the lowest, with another gap and another ranking of the magnetic orders.", "The ground state's moments on neptunium are the spins alone, without the orbital moments that spin–orbit coupling brings. The real moments on neptunium, and their order, may be quite different, or they may vanish.", "r²SCAN puts the filled 5f levels of neptunium too high and the empty ones too low, so the real gap may be much wider than r²SCAN's, as it was by 1.5 to 2 eV in our tests of three dioxides.", "With spin–orbit coupling a gap in r²SCAN is usually too narrow, so it needn't be nearer the real one than the gap without.", "r²SCAN can choose the wrong magnetic order, or give one to a crystal that really has none."], "caution": "Some of these results are doubtful; see the notes after them.", "structure": {"cell": {"a": 5.575, "b": 5.713, "c": 9.765, "beta": 125.12}, "sites": [["Na", "4e", 0.2397, 0.039, 0.7491], ["Np", "2a", 0, 0, 0], ["Mo", "2d", 0.5, 0, 0.5], ["O", "4e", 0.1757, 0.1881, 0.455], ["O", "4e", 0.2663, 0.7225, 0.4496], ["O", "4e", 0.359, 0.0282, 0.2683]], "relaxed_in": "r²SCAN", "starting_structure": "a calculated one from the Alexandria database"}, "values": {"electron_mass_mₑ": 1.0, "electron_masses_by_direction_mₑ": {"at 10° from [10−1]": 0.96, "along b": 1.0, "at 26° from the normal to the ab plane": 1.2}, "electron_density_of_states_mass_mₑ": 1.6, "effective_density_of_conduction_states_at_300_K_per_cm3": 5e+19, "distance_to_the_next_conduction_band_of_its_spin_eV": 0.0, "hole_mass_mₑ": 3.9, "hole_masses_by_direction_mₑ": {"along c": 2.3, "along b": 3.1, "normal to the bc plane": "over 50"}, "hole_density_of_states_mass_mₑ": 6.1, "effective_density_of_valence_states_at_300_K_per_cm3": 3.8e+20, "distance_to_the_next_valence_band_of_its_spin_eV": 0.0}, "ground_state": {"method": "r²SCAN", "program": "dft", "energy_above_hull_meV_per_atom": 138, "magnetic_order": "antiferromagnetic"}, "notes_on_the_results": {"notes": ["Holes: 2.34 mₑ along c, 3.06 along b and 200 normal to the bc plane, with a harmonic mean of 3.95. Their density-of-states mass, with all bands and valleys, is 6.11 mₑ. At the edge's own wavevector, the next band of its spin lies 0.04 eV lower. Among the states within 0.1 eV of the edge, that vertical distance falls to zero.", "The gap of these bands, 0.56 eV, is well under HSE06's, 1.71, so their edges may be other states than the real ones, or have other shapes.", "The magnetic cell is twice as large as the crystal's primitive cell. That folds the bands, so the next band can be the same one, brought from another wavevector.", "The remaining notes are on the crystal's structure and ground state.", "The ground state's band edges weren't searched for again with spin–orbit coupling, so its gap with that may be too wide."], "on_the_method": {"known_error": "We have no test on magnets or on bands as narrow as its holes', whose masses depend strongly on the functional, and whose real carriers often hop as small polarons."}}, "run_times": {"this_property": ["r²SCAN single point with band energies, 6 runs (40 atoms, 80 k-points, spin-polarised): from 70 s (bands at 39 k-points) to 12 min (bands at 320 k-points) on 16 vCPUs, summing to 34 min.", "BoltzTraP2, band interpolation and Boltzmann transport (40 atoms, 24 bands, 554 irreducible k-points): 33 s on 4 vCPUs (AMD EPYC).", "Together these used 9.1 vCPU-hours."]}}